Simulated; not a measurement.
{"formula": "SrCu2In3", "space_group": "P6/mmm", "property": "orbital make-up of the electronic states", "method": {"name": "r²SCAN, with Löwdin's projections of the states", "program": "our DFT code", "known_error": "In our tests on 61 crystals, our DFT code and VASP agreed within 0.05 eV on a centre and 1 point on a share nine times in ten, but another choice of orbitals often changes a share by 10 to 60% of itself, and typically moves a centre by 0.1 eV, or by 0.3 for an early metal's d and 0.7 for a metal's p."}, "notes": ["Our DFT code projects the states on free atoms' orbitals, made orthogonal by Löwdin's method, and our own script averages over energy, so counts and shares are approximate.", "A shell's centre is the mean energy of the middle 80% of its filled states, over all its element's atoms, and its marks are the means around their 10% and 90% points. Its count includes its share of the bonds, so a formally empty shell has one too.", "Energies are from the Fermi level, and states are counted down to −12 eV, or −17 for In 5s and In 5p. A shell may have gaps between its marks, so its centre is a mean and needn't be a level. Weight in a distant band can pull a mark far out, and the centre too.", "Densities of states are of both spins, and are converged to about 5%, except beside narrow peaks and in dips. Those at the Fermi level are averaged over about 0.1 eV, so beside a steep edge they take in its tail.", "The rest of the states lies in shells that aren't named, such as most elements' outer s, or in no orbital, as between the atoms. Most metals' empty p shells aren't projected on, so their neighbours' counts and shares take in part of that weight.", "The empty d shell of Sr is projected on for the shares, and not for the counts.", "The d shell of Sr is wide enough to take in part of the neighbours' states, so its weight at the Fermi level can be too high.", "These states are calculated without spin–orbit coupling, which would split In 5p."], "values": {"filled_shells": {"Cu 3d": {"electrons_per_atom": 9.8, "centre_eV": -3.15, "lower_mark_eV": -3.7, "upper_mark_eV": -2.5}, "In 5s": {"electrons_per_atom": 1.2, "centre_eV": -5.92, "lower_mark_eV": -8.8, "upper_mark_eV": -1.8}, "In 5p": {"electrons_per_atom": 2.6, "centre_eV": -2.95, "lower_mark_eV": -7.1, "upper_mark_eV": -0.5}}, "states_at_the_fermi_level_per_eV_per_atom": 0.3, "mean_states_per_eV_per_atom_in_ranges_from_the_fermi_level": {"−1.5 to 0 eV": 0.43, "−0.3 to 0 eV": 0.33, "0 to 0.3 eV": 0.27, "0 to 1.5 eV": 0.31}, "shares_at_the_fermi_level_percent": {"In 5p": 53, "Sr 4d": 20, "In 5s": 10, "Cu 3d": 9, "the rest": 8}, "states_at_the_fermi_level_per_eV_per_atom_of_its_element": {"Sr 4d": 0.36, "Cu 3d": 0.079, "In 5s": 0.058, "In 5p": 0.32}}, "structure": {"cell": {"a": 5.977, "c": 4.265}, "sites": [["Sr", "1a", 0, 0, 0], ["Cu", "2c", "1/3", "2/3", 0], ["In", "3g", 0.5, 0, 0.5]], "relaxed_in": "r²SCAN", "starting_structure": "a calculated one from the Alexandria database"}, "ground_state": {"method": "r²SCAN", "program": "our DFT code", "energy_above_hull_meV_per_atom": 95, "magnetic_order": "none"}, "notes_on_the_results": {"notes": ["Within 1.5 eV of the Fermi level the density of states, per eV and atom and averaged over about 0.1 eV, is highest (0.59) at −1.05 eV. Within 1.5 eV of the Fermi level it is lowest (0.23) at +0.35 eV."]}, "run_times": {"this_property": ["Our DFT code, r²SCAN single point with density of states, 2 runs (6 atoms, 392 k-points, 2,704-point k-mesh for the density of states): 41 to 44 s each on 4 vCPUs (Intel Xeon).", "Of these, the runs added for the analysis of the shells (methods run: r²SCAN) used 2.7 vCPU-minutes.", "Of these, the runs added for the analysis of the Fermi level (methods run: r²SCAN) used 2.9 vCPU-minutes.", "A calculation may also rest on runs that weren't added for it."]}}